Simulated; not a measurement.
{"formula": "Cu2MnSn", "space_group": "Fm-3m", "property": "surface energy and work function", "of": {"face": "(1 1 1)", "termination": "half a plane of Sn, with Cu at 0.89 Å beneath it as cut"}, "method": {"name": "r²SCAN on a slab", "program": "dft", "known_error": "In our r²SCAN tests on four faces of Fe and Ni, work functions were 0.25 to 1.0 eV too low, and Fe's mean surface energy matched measurement; other magnets' are untested."}, "notes": ["The slab was started in the crystal's magnetic order, and no other was tried at the face.", "The surface stress is rough: in our test on one face of a metal, it went from 0.8 to 1.9 N/m with the mesh and the thickness.", "The moments are sizes, for each element's outermost atoms, however deep those lie. Each is within a sphere whose radius is about 0.4 of its atom's shortest bond, so a change in that bond at the face changes the value by that alone.", "The cut leaves half of one plane on each side, and a face that ends in a whole plane can have very different values.", "The cut breaks 24.0 Cu–Sn (2.68 Å), 18.0 Cu–Cu (3.10 Å), 18.0 Mn–Sn (3.10 Å) and 12.0 Cu–Mn (2.68 Å) bonds per nm², for the two new faces together.", "The slab is bare and stoichiometric. A learned potential (PET-OMat) chose its cut and starting positions, from which r²SCAN relaxed it, with its middle held. A reconstruction may have been missed, and no other thickness was tried.", "The values leave out spin–orbit coupling.", "The remaining notes are on the crystal's structure and ground state.", "r²SCAN can give a metal moments that are too large, or that the real one lacks, and can choose the wrong order."], "values": {"surface_energy_J_per_m2": 1.12, "work_function_eV": 4.8, "tensile_surface_stress_averaged_over_directions_N_per_m": 2.4, "outer_atoms_move_out_from_slab_middle_A": {"Sn": -0.08}, "moment_within_spheres_of_topmost_atoms_μB": {"Mn": 4.03}, "their_moment_within_spheres_in_the_crystal_μB": {"Mn": 3.98}}, "structure": {"cell": {"a": 6.2}, "sites": [["Cu", "8c", 0.25, 0.25, 0.25], ["Mn", "4a", 0, 0, 0], ["Sn", "4b", 0.5, 0.5, 0.5]], "relaxed_in": "r²SCAN", "starting_structure": "a measured one from the Crystallography Open Database", "slab": {"atoms": 24, "thickness_A": 10.7, "surface_cell": {"a": 4.38, "b": 7.59, "gamma": 90.0}}}, "ground_state": {"method": "r²SCAN", "program": "dft", "energy_above_hull_meV_per_atom": 71, "magnetic_order": "ferromagnetic"}, "notes_on_the_results": {"notes": ["Another cut of this face gives 1.16 J/m², as the mean of its two sides."]}, "run_times": {"this_property": ["The learned potential PET-OMat, first guess at the structure, which DFT may not use (4 atoms): 7 s on 4 vCPUs (AMD EPYC).", "The learned potential PET-OMat, screening and relaxations of candidate slabs, 3 runs (at most 96 atoms): from 32 s (1 face) to 2.3 min (8 faces) on 16 vCPUs, summing to 3.4 min.", "r²SCAN relaxation in a fixed cell (20 atoms, 54 k-points, spin-polarised, cell with vacuum, 5 steps): 91 s on 4 vCPUs (AMD EPYC 9R45).", "r²SCAN relaxation in a fixed cell (32 atoms, 45 k-points, spin-polarised, cell with vacuum, 4 steps): 92 s on 16 vCPUs (AMD EPYC).", "r²SCAN single point, 3 runs (spin-polarised): from 1.9 min (20 atoms, 117 k-points, cell with vacuum) to 4.3 min (8 atoms, 1,911 k-points) on 4 vCPUs, summing to 8.2 min.", "r²SCAN single point (32 atoms, 91 k-points, spin-polarised, cell with vacuum): 6 s on one H100 GPU.", "r²SCAN relaxation in a fixed cell, 2 runs (spin-polarised, cell with vacuum): 18 s (12 atoms, 81 k-points, 6 steps) and 34 s (24 atoms, 45 k-points, 4 steps) on 16 vCPUs (AMD EPYC).", "r²SCAN single point, 3 runs (spin-polarised): from 12 s (12 atoms, 169 k-points, cell with vacuum) to 54 s (24 atoms, 104 k-points, cell with vacuum) on 16 vCPUs (AMD EPYC), summing to 1.9 min.", "r²SCAN single point (4 atoms, 3,211 k-points, spin-polarised): 1.7 min on 4 vCPUs (Intel Xeon).", "Together these used 2.8 vCPU-hours and 6 s of an H100.", "These runs were for 4 cuts of its faces together."]}}